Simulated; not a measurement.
{"material": "amorphous As₂₂Se₇₈", "family": "infrared chalcogenide glasses", "design": {"base": "Se", "second": "As", "second_percent": 22, "third": null, "third_percent": 0, "fourth": null, "fourth_percent": 0}, "nominal_atomic_percent": {"As": 22.0, "Se": 78.0}, "method": "One cell of this glass, which learned potentials quenched from the melt and DFT then relaxed. One cell's values scatter about the glass's. The melts were cooled under a load, which was chosen to bring six trial glasses near their measured densities. So fast a quench leaves more disorder than a real glass has, and the composition may really crystallise or unmix. VASP then calculated the cells in r²SCAN+rVV10 at one k-point, without spin. A cell counts as relaxed if no force is over 0.15 eV/Å. A learned potential proposes how the ions follow a strain or a field, and directions in which it slides are pinned. That can leave one cell's modulus a fifth too high. The moduli are Voigt's averages, an upper bound. Neighbours are counted within 0.4 Å of the sum of their covalent radii but not across four-membered rings, and their means are over the atoms. The mean bond length averages each kind of bond's median. The formation energy is from the elements' crystals and molecules, whose runs had their own cutoff and k-meshes, with no correction. The electrons' responses are plain r²SCAN's. The spectrum is of independent electrons on a finer mesh, with the empty bands raised by HSE06's shift. Tauc's line is fitted where α is 100,000 to 400,000 per cm. The index is at 1550 nm, from that spectrum alone. The index leaves out the defects' absorption, below the Tauc gap or under 0.25 eV in r²SCAN. A nearly gapless cell's index can be a fifth from the others'.", "check_against_measurements": {"summary": "Against measurements on chalcogenide films and glasses, this method's mean error, and its root-mean-square error in a change, were: density 3% low and 4% (32 cases, and 1 with no value); Young's modulus 14% low and 20% (32 cases); index 7% high and 11% (18 cases); dielectric constant κ 4% high and 24% (8 cases, and 2 with no value); Tauc gap 22% low and 29% (27 cases). Over amorphous materials of all sorts, they were 1% high and 2% for 50 bond lengths, and 1% high and 13% for 53 coordination numbers. Between like materials the Tauc gap did no better than predicting no change. There were too few cases to judge dielectric constant κ. No formation energy or thermal conductivity was compared.", "properties": {"density": {"bar": "met", "least_change_taken_as_resolved": "10%"}, "Young's modulus": {"bar": "missed, with an error in a change of 20%, against a bar of 13% and 44% for predicting no change", "least_change_taken_as_resolved": "22%"}, "refractive index": {"bar": "missed, with an error in a change of 11%, against a bar of 3.5% and 22% for predicting no change", "least_change_taken_as_resolved": "13%"}, "mean bond length": {"bar": "missed, with an error in a change of 2.7% among films, against a bar of 2% and 22% for predicting no change", "least_change_taken_as_resolved": "4%"}, "mean coordination number": {"bar": "missed, with an error in a change of 13% (15% among films), against a bar of 10% and 69% for predicting no change", "least_change_taken_as_resolved": "17%"}}, "failed": {"Tauc gap, between like materials": "an error in a change of 29%, against a bar of 9% and 24% for predicting no change"}}, "atoms_in_the_cell": {"As": 22, "Se": 78}, "density_g_per_cm3": 4.287, "youngs_modulus_gpa": 13.375, "mean_coordination": 2.22, "mean_bond_length_angstrom": 2.399, "formation_energy_ev_per_atom": 0.018, "static_dielectric_constant": 9.079, "refractive_index": 2.717, "tauc_gap_ev": 1.728, "bulk_modulus_gpa": 11.626, "shear_modulus_gpa": 5.112, "electronic_dielectric_constant": 7.219, "hse06_gap_between_levels_at_gamma_ev": 1.862, "failures": [], "structure_from_the_learned_potential": {"cubic_cell_side_angstrom": 14.402, "positions_angstrom": {"As": [[8.695, 0.113, 3.225], [9.574, 9.695, 4.617], [0.292, 9.744, 12.809], [7.238, 13.235, 8.648], [11.318, 1.403, 0.69], [7.14, 3.595, 1.514], [4.118, 1.859, 0.072], [8.744, 10.935, 10.164], [8.451, 11.929, 0.344], [0.869, 8.054, 9.945], [12.631, 5.763, 9.239], [9.127, 2.444, 12.231], [0.154, 2.434, 11.441], [11.865, 9.188, 10.625], [6.628, 13.197, 12.071], [2.403, 1.269, 4.422], [5.451, 6.751, 3.739], [11.472, 6.159, 4.399], [0.51, 13.029, 3.09], [6.289, 9.133, 0.825], [1.108, 6.515, 13.144], [5.679, 3.381, 7.244]], "Se": [[5.54, 0.046, 0.804], [4.4, 7.581, 5.77], [9.199, 0.104, 9.343], [0.102, 0.818, 13.235], [2.333, 2.06, 10.47], [7.131, 3.375, 3.953], [5.416, 2.262, 12.489], [3.267, 7.558, 13.483], [6.75, 10.842, 11.565], [6.087, 7.596, 7.371], [10.857, 12.055, 0.286], [4.719, 3.753, 1.389], [11.055, 3.819, 12.704], [1.437, 11.367, 14.134], [9.856, 9.627, 11.843], [9.091, 1.038, 14.269], [3.193, 6.66, 2.783], [7.693, 4.368, 12.775], [6.243, 8.933, 3.235], [5.252, 12.171, 4.976], [5.018, 11.124, 7.056], [6.983, 9.778, 7.11], [10.528, 9.324, 6.812], [2.905, 4.878, 5.771], [6.307, 6.843, 0.113], [14.317, 5.478, 2.87], [9.341, 7.315, 4.371], [2.044, 12.448, 6.61], [6.816, 2.787, 9.293], [4.224, 9.452, 9.843], [13.917, 7.399, 8.054], [2.85, 12.964, 2.561], [6.797, 0.121, 6.639], [2.846, 8.393, 1.253], [12.862, 9.002, 14.19], [10.748, 4.471, 2.773], [10.662, 6.331, 7.893], [14.01, 12.381, 0.902], [10.829, 0.532, 6.416], [8.66, 9.566, 0.741], [1.429, 4.303, 14.085], [0.745, 0.99, 2.64], [3.914, 11.013, 3.356], [7.786, 12.366, 2.653], [11.138, 11.385, 7.623], [9.909, 12.9, 10.952], [3.646, 4.468, 7.967], [9.645, 4.265, 7.6], [4.698, 12.992, 13.506], [13.74, 0.862, 9.785], [13.067, 11.913, 6.168], [12.223, 1.403, 4.75], [12.166, 0.648, 12.984], [8.297, 4.543, 9.582], [2.615, 8.476, 8.391], [1.462, 5.868, 10.855], [4.726, 1.181, 7.144], [13.826, 4.246, 0.93], [3.769, 3.633, 11.491], [7.841, 5.902, 1.654], [13.515, 3.997, 7.882], [0.738, 12.022, 8.518], [1.279, 0.309, 6.333], [2.939, 10.814, 11.27], [9.675, 5.778, 12.787], [13.295, 11.034, 11.283], [9.45, 13.352, 5.24], [12.157, 2.306, 8.774], [5.512, 14.017, 10.073], [12.86, 7.352, 2.819], [10.283, 2.836, 4.361], [1.255, 3.275, 5.118], [11.413, 13.658, 1.917], [6.475, 1.137, 3.701], [12.441, 7.544, 12.398], [13.314, 9.993, 4.938], [2.185, 12.789, 10.204], [11.582, 10.213, 3.34]]}}, "structure_relaxed_by_dft": {"cubic_cell_side_angstrom": 14.462, "positions_angstrom": {"As": [[8.716, 0.097, 3.222], [9.592, 9.75, 4.62], [0.361, 9.795, 12.936], [7.35, 13.349, 8.646], [11.446, 1.35, 0.767], [6.998, 3.516, 1.547], [4.108, 1.807, 14.451], [8.859, 11.021, 10.241], [8.502, 11.951, 0.315], [0.926, 8.108, 9.983], [12.772, 5.73, 9.286], [9.214, 2.53, 12.343], [0.118, 2.402, 11.575], [11.972, 9.334, 10.758], [6.625, 13.295, 12.04], [2.405, 1.249, 4.411], [5.438, 6.715, 3.782], [11.495, 6.216, 4.415], [0.506, 13.124, 3.066], [6.357, 9.096, 0.807], [1.122, 6.509, 13.199], [5.707, 3.461, 7.338]], "Se": [[5.59, 0.022, 0.724], [4.443, 7.645, 5.802], [9.256, 0.206, 9.434], [0.125, 0.688, 13.288], [2.279, 2.142, 10.51], [6.997, 3.278, 3.968], [5.427, 2.246, 12.489], [3.291, 7.51, 13.615], [6.812, 10.931, 11.579], [6.167, 7.747, 7.36], [10.929, 12.092, 0.259], [4.582, 3.729, 1.331], [11.117, 3.938, 12.782], [1.519, 11.382, 14.31], [9.972, 9.801, 11.988], [9.199, 1.09, 14.434], [3.145, 6.624, 2.871], [7.739, 4.434, 12.826], [6.2, 8.899, 3.218], [5.24, 12.265, 4.915], [4.93, 11.234, 7.007], [6.968, 9.975, 7.086], [10.508, 9.362, 6.831], [2.902, 4.823, 5.809], [6.376, 6.801, 0.093], [14.367, 5.487, 2.857], [9.378, 7.405, 4.191], [1.992, 12.424, 6.575], [6.889, 2.752, 9.328], [4.271, 9.589, 9.818], [14.0, 7.426, 8.108], [2.843, 13.087, 2.464], [6.844, 0.141, 6.603], [2.811, 8.337, 1.312], [13.001, 9.003, 14.298], [10.764, 4.492, 2.842], [10.733, 6.364, 8.049], [14.07, 12.366, 0.916], [10.815, 0.472, 6.443], [8.717, 9.587, 0.813], [1.384, 4.292, 14.157], [0.701, 1.042, 2.638], [3.966, 11.15, 3.22], [7.886, 12.364, 2.626], [10.993, 11.478, 7.612], [9.943, 13.034, 11.038], [3.594, 4.431, 8.028], [9.723, 4.32, 7.679], [4.727, 13.025, 13.504], [13.825, 0.884, 9.831], [13.036, 11.974, 6.279], [12.249, 1.313, 4.788], [12.24, 0.59, 13.099], [8.429, 4.46, 9.724], [2.639, 8.576, 8.405], [1.569, 5.936, 10.897], [4.802, 1.23, 7.124], [13.807, 4.312, 0.877], [3.798, 3.653, 11.518], [7.827, 5.799, 1.687], [13.538, 4.007, 7.819], [0.728, 12.102, 8.536], [1.333, 0.281, 6.347], [2.966, 10.908, 11.269], [9.69, 5.88, 12.861], [13.404, 11.143, 11.432], [9.44, 13.362, 5.241], [12.24, 2.326, 8.826], [5.544, 14.079, 9.997], [12.944, 7.36, 2.825], [10.342, 2.806, 4.378], [1.257, 3.233, 5.2], [11.446, 13.616, 1.965], [6.457, 1.006, 3.71], [12.579, 7.63, 12.439], [13.28, 10.036, 5.065], [2.245, 12.867, 10.186], [11.663, 10.342, 3.385]]}}, "run_times": ["melt and quench on a learned NEP in LAMMPS, and an anneal on PET-MAD-S 1.6, 6 runs (100 atoms): 903 to 1,246 s each on 4 vCPUs (AMD EPYC).", "r²SCAN+rVV10 relaxation in VASP, 6 runs (100 atoms): 630 to 1,964 s each on 16 vCPUs (AMD EPYC, Intel Xeon).", "r²SCAN response to a field in VASP, 4 runs (100 atoms): 1,509 to 1,774 s each on 16 vCPUs (AMD EPYC).", "r²SCAN+rVV10 force constants in VASP, 4 runs (100 atoms): 351 to 627 s each on 16 vCPUs (AMD EPYC, Intel Xeon).", "r²SCAN+rVV10 elastic constants in VASP, 6 runs (100 atoms): 636 to 1,133 s each on 16 vCPUs (AMD EPYC).", "HSE06 levels in VASP, 4 runs (100 atoms): 142 to 315 s each on 16 vCPUs (AMD EPYC, Intel Xeon).", "r²SCAN optical spectrum in VASP, 4 runs (100 atoms): 361 to 543 s each on 16 vCPUs (AMD EPYC, Intel Xeon)."]}